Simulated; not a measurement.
{"formula": "LaIn3", "space_group": "Pm-3m", "property": "relaxed structure and ground state", "method": {"name": "optB88-vdW", "program": "VASP 6.6.1", "in_general": "The crystal is relaxed with density functional theory in VASP, a plane-wave PAW code, using optB88-vdW, a nonlocal van der Waals functional, with spin. DFT starts from a learned potential's guess (PET-MAD or PET-OMat) where that lies near the starting structure, and from the starting structure too where the guess goes far. A few collinear magnetic orders are tried wherever a moment survives, and the relaxation keeps the starting symmetry unless such an order lowers it. All this is at 0 K, for perfectly ordered crystals, without zero-point energy, spin–orbit coupling or a Hubbard U. VASP gives the energies, forces and stresses, and our own optimiser moves the atoms and the cell, with the stress corrected for the finite cutoff."}, "structure": {"cell": {"a": 4.787}, "sites": [["La", "1a", 0, 0, 0], ["In", "3c", 0, 0.5, 0.5]], "relaxed_in": "optB88-vdW", "starting_structure": "a calculated one from the Materials Project", "before_relaxation": {"space_group": "Pm-3m", "cell": {"a": 4.774}, "sites": [["La", "1a", 0, 0, 0], ["In", "3c", 0, 0.5, 0.5]]}}, "values": {"volume_Å3_per_atom": 27.42, "density_g_per_cm3": 7.32, "formation_energy_eV_per_atom": -0.494, "band_gap_eV": 0.0, "magnetic_order": "none"}, "notes_on_the_results": {"notes": ["Relaxed LaIn₃: space group Pm-3m, 4 atoms in the primitive cell, 27.42 Å³ per atom, 7.32 g/cm³", "Neighbours: La has 12 In at 3.38 Å [cuboctahedron]. In has 4 La at 3.38 Å and 8 In at 3.38 Å [cuboctahedron].", "Formation energy: −0.494 eV per atom, from double hcp La (space group P6_3/mmc) and tetragonal In (space group I4/mmm).", "Magnetism: no moments survive from a start with parallel spins.", "Band gap (optB88-vdW): none, so it is a metal. The density of states at the Fermi level, averaged over about 0.1 eV, is 0.53 per eV per atom."]}, "run_times": {"this_calculation": ["VASP, optB88-vdW single point (4 atoms, 54 k-points, spin-polarised, light settings): 38 s on 16 vCPUs (AMD EPYC).", "The learned potential PET-OMat, finite-difference Hessian to precondition DFT's relaxation, 2 runs (4 atoms): 6 s each on 4 vCPUs (Intel Xeon).", "VASP, optB88-vdW relaxation, 2 runs (4 atoms, 3 steps): 73 s (256 k-points) and 2.1 min (11×11×11 k-mesh) on 16 vCPUs (AMD EPYC).", "VASP, optB88-vdW single point with band energies (4 atoms, 500 k-points, bands at 72 k-points): 47 s on 16 vCPUs (AMD EPYC).", "Together these used 76 vCPU-minutes."]}}